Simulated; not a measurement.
{"formula": "KNa2PS4", "space_group": "I-42m", "property": "band gap", "method": {"name": "HSE06, without phonons or spin–orbit coupling, but for the values that name the coupling", "program": "dft", "known_error": "In our tests on 150 semiconductors to which it gave 1 to 4 eV, HSE06 missed the measured gap by 0.3 eV on average, and was up to about 1 eV too narrow in ionic ones."}, "notes": ["Coordinates of k are in the reciprocal axes of the conventional cell."], "values": {"band_gap_eV": 3.7, "gap_type": "direct", "valence_top_at": "zone-boundary point k = (0, 0, 1)", "conduction_bottom_at": "zone-boundary point k = (0, 0, 1)", "least_direct_gap_eV": 3.7, "band_gap_with_spin_orbit_eV": 3.68}, "structure": {"cell": {"a": 6.999, "c": 7.963}, "sites": [["K", "2a", 0, 0, 0], ["Na", "4d", 0, 0.5, 0.25], ["P", "2b", 0, 0, 0.5], ["S", "8i", 0.1722, 0.1722, 0.3565]], "relaxed_in": "r²SCAN+rVV10", "starting_structure": "a calculated one from the Open Quantum Materials Database"}, "ground_state": {"method": "r²SCAN+rVV10", "program": "dft", "energy_above_hull_meV_per_atom": 14, "band_gap_eV": 2.91, "magnetic_order": "none"}, "notes_on_the_results": {"notes": ["The gap with spin–orbit coupling is HSE06's, less the 0.02 eV that the coupling takes from the gap in r²SCAN on this structure."]}, "run_times": {"this_property": ["HSE06 single point with band energies (8 atoms, 75 k-points, bands at 4 k-points): 12 s on 16 vCPUs (Intel Xeon).", "r²SCAN single point, 2 runs (8 atoms): 7 s (75 k-points) and 11 s (192 k-points) on 4 vCPUs (Intel Xeon).", "r²SCAN single point with band energies, 3 runs (8 atoms, 75 k-points): from 9 s (bands at 12 k-points) to 14 s (bands at 59 k-points) on 4 vCPUs (Intel Xeon), summing to 32 s.", "r²SCAN+SOC single point with band energies (8 atoms, 75 k-points, with a search for the band edges over many further k-points): 14 s on 16 vCPUs (Intel Xeon).", "Together these used 10 vCPU-minutes.", "Of these, the runs added for a study of the band edges with spin–orbit coupling (methods run: r²SCAN, r²SCAN+SOC) used 7.1 vCPU-minutes.", "A calculation may also rest on runs that weren't added for it."]}}